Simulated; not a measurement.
{"formula": "C15H9Br2NO3", "space_group": "P-1", "property": "relaxed structure and formation energy", "method": {"name": "r²SCAN+rVV10", "program": "dft", "known_error": "On molecular and organic crystals with hydrogen in our tests, none with a Hubbard U, it put 14 formation energies 0.1 eV per atom below their measured enthalpies, and made volumes 5% too small, on average. Its competing phases and elements may have used any of our builds. Put on one zero, their energies agreed within 0.13 meV per atom in nine of ten, but about one magnetic run in fifty ended in another state."}, "notes": ["The hull is built from a list of measured and predicted phases of these elements, in the same method. Most of those were relaxed by a learned potential and then loosely by DFT, which in a few left the potential's cell as it was.", "The formation energy leaves out zero-point energy, which matters with so much hydrogen.", "The cohesive energy is relative to free atoms, and not to free molecules.", "An organic compound can lie far above the hull and still keep, since its bonds change only over high barriers.", "The groups are judged by their atoms' distances, and leave out bonds to metals.", "A label such as C1 counts that element's sites, in the structure's order.", "The formation energy is relative to graphite, H₂ molecules, O₂ molecules, N₂ molecules and solid Br₂.", "Our list of phases has no other structure of this formula, so none was compared."], "caution": "Some of these results are doubtful; see the notes after them.", "values": {"formation_energy_eV_per_atom": -0.027, "energy_above_hull_meV_per_atom": 410, "cohesive_energy_eV_per_atom": 5.13, "band_gap_eV": 1.75, "gap_is_direct": false, "least_direct_gap_eV": 1.8, "density_g_per_cm3": 1.98, "volume_Å3_per_atom": 11.49, "magnetic_order": "none", "covalent_groups_of_non_metals_per_formula_unit": {"C15H9Br2NO3": 1}, "dimensions_of_bonding": 0, "is_polar": false, "nearest_neighbours_Å": {"C–H": 1.08, "O–N": 1.23, "C–C": 1.34, "C–O": 1.34, "C–Br": 1.89}, "neighbours": {"C1": "1 O at 1.34 Å and 2 C at 1.40 and 1.41 Å", "C2 and C4": "2 C at 1.38 to 1.40 Å (121° apart) and 1 Br at 1.89 Å", "C3, C7, C8, C11, C12, C13, C14 and C15": "1 H at 1.08 to 1.09 Å and 2 C at 1.34 to 1.43 Å (C–C–C 119 to 120°)", "C5": "1 H at 1.09 Å, 1 O at 1.46 Å and 2 C at 1.50 and 1.51 Å", "C6 and C9": "3 C at 1.39 to 1.51 Å", "C10": "2 C at 1.34 and 1.50 Å and 1 N at 1.43 Å", "H1, H2, H3, H4, H5, H6, H7, H8 and H9": "1 C at 1.08 to 1.09 Å", "O1": "2 C at 1.34 and 1.46 Å (120° apart)", "O2 and O3": "1 N at 1.23 to 1.24 Å", "N": "2 O at 1.23 and 1.24 Å (124° apart) and 1 C at 1.43 Å", "Br1 and Br2": "1 C at 1.89 Å"}, "lowest_mixture_of_other_formulas": [{"formula": "C", "share_of_atoms": 0.483}, {"formula": "NH4Br", "space_group": "P-43m", "share_of_atoms": 0.2, "formation_energy_eV_per_atom": -0.6, "structure_is_from": "the Materials Project"}, {"formula": "(H3O)Br·2H2O", "space_group": "Cc", "share_of_atoms": 0.183, "formation_energy_eV_per_atom": -0.978, "structure_is_from": "the Materials Project"}, {"formula": "(H3O)Br", "space_group": "R3m", "share_of_atoms": 0.083, "formation_energy_eV_per_atom": -0.827, "structure_is_from": "the Materials Project"}, {"formula": "CO2", "space_group": "Pa-3", "share_of_atoms": 0.05, "formation_energy_eV_per_atom": -1.384, "structure_is_from": "the Materials Project"}], "energy_above_that_mixture_meV_per_atom": 410}, "structure": {"cell": {"a": 8.132, "b": 8.629, "c": 10.627, "alpha": 75.15, "beta": 74.41, "gamma": 79.55}, "sites": [["C", "2i", 0.0185, 0.2431, 0.1064], ["C", "2i", 0.0427, 0.327, 0.8312], ["C", "2i", 0.088, 0.7604, 0.0847], ["C", "2i", 0.1, 0.8012, 0.9477], ["C", "2i", 0.1412, 0.2074, 0.2985], ["C", "2i", 0.1495, 0.3323, 0.019], ["C", "2i", 0.1608, 0.375, 0.8809], ["C", "2i", 0.2262, 0.9541, 0.4586], ["C", "2i", 0.2341, 0.0392, 0.327], ["C", "2i", 0.2584, 0.3268, 0.2084], ["C", "2i", 0.2653, 0.3818, 0.0772], ["C", "2i", 0.3123, 0.799, 0.4847], ["C", "2i", 0.3297, 0.9681, 0.2216], ["C", "2i", 0.4062, 0.7278, 0.3795], ["C", "2i", 0.4146, 0.8127, 0.2479], ["H", "2i", 0.0794, 0.2445, 0.3926], ["H", "2i", 0.1793, 0.7971, 0.1256], ["H", "2i", 0.1546, 0.0104, 0.5407], ["H", "2i", 0.2616, 0.4447, 0.8157], ["H", "2i", 0.3072, 0.7346, 0.5873], ["H", "2i", 0.3392, 0.0341, 0.1186], ["H", "2i", 0.3575, 0.4627, 0.0151], ["H", "2i", 0.4733, 0.6069, 0.3995], ["H", "2i", 0.4877, 0.7578, 0.1657], ["O", "2i", 0.0025, 0.7915, 0.7602], ["O", "2i", 0.3606, 0.3227, 0.3885], ["O", "2i", 0.4819, 0.4643, 0.196], ["N", "2i", 0.374, 0.3749, 0.2677], ["Br", "2i", 0.0595, 0.3789, 0.6444], ["Br", "2i", 0.2795, 0.9186, 0.835]], "relaxed_in": "r²SCAN+rVV10", "before_relaxation": {"source": "a measured one from the Crystallography Open Database", "space_group": "P-1", "cell": {"a": 8.225, "b": 8.886, "c": 10.814, "alpha": 73.5, "beta": 75.63, "gamma": 79.58}, "sites": [["C", "2i", 0.0215, 0.2477, 0.1002], ["C", "2i", 0.0486, 0.3212, 0.83], ["C", "2i", 0.0787, 0.7621, 0.0868], ["C", "2i", 0.0929, 0.7996, 0.9515], ["C", "2i", 0.143, 0.2142, 0.291], ["C", "2i", 0.1484, 0.3341, 0.0153], ["C", "2i", 0.1614, 0.3717, 0.8801], ["C", "2i", 0.2285, 0.9655, 0.451], ["C", "2i", 0.2341, 0.0497, 0.3229], ["C", "2i", 0.2542, 0.3328, 0.2016], ["C", "2i", 0.2608, 0.3868, 0.074], ["C", "2i", 0.3118, 0.8162, 0.4812], ["C", "2i", 0.3264, 0.9802, 0.2237], ["C", "2i", 0.4015, 0.7491, 0.3826], ["C", "2i", 0.4092, 0.8314, 0.2527], ["H", "2i", 0.0985, 0.2459, 0.3739], ["H", "2i", 0.1558, 0.7935, 0.1216], ["H", "2i", 0.167, 0.0107, 0.5188], ["H", "2i", 0.2455, 0.4306, 0.8237], ["H", "2i", 0.307, 0.7609, 0.5689], ["H", "2i", 0.332, 0.0357, 0.136], ["H", "2i", 0.3365, 0.4577, 0.0224], ["H", "2i", 0.4578, 0.6474, 0.4028], ["H", "2i", 0.4707, 0.7856, 0.1852], ["O", "2i", 0.0007, 0.7836, 0.7672], ["O", "2i", 0.3525, 0.3345, 0.3805], ["O", "2i", 0.4646, 0.4768, 0.1927], ["N", "2i", 0.365, 0.3861, 0.262], ["Br", "2i", 0.066, 0.3714, 0.6463], ["Br", "2i", 0.2705, 0.9095, 0.8409]]}}, "measured": ["Measured at an unlisted temperature: a = 8.225 Å, b = 8.886 Å, c = 10.814 Å, α = 73.50°, β = 75.63° and γ = 79.58° (Yan and Zhang, Acta Crystallographica E, 2013; COD 2238109). The relaxed volume is 5.5% smaller. In the measured cell, the relaxed fractional coordinates put every atom but H within 0.20 Å of its measured place, and every H within 0.37 Å. A measured place of H is often rough, above all where it was found with X-rays, which hardly see H and put it too near the atom that it is bonded to."], "notes_on_the_results": {"notes": ["DFT reaches this structure both by itself and after a learned potential has taken the relaxation's first steps. No distortion of lower symmetry was looked for, except any that an order of spins or orbitals brings, so the crystal may be unstable against one.", "Its volume ends 5% smaller than in the measured structure from which it began. The calculation leaves out thermal and zero-point expansion.", "The strongest bonds, judged by their lengths, form separate C₁₅H₉O₃NBr₂ groups, and the shortest contact between those is H–O at 2.27 Å. Between atoms other than H it is C–O at 3.12 Å.", "No moments survive from a start with parallel spins.", "The band gap is indirect, from a point near k = (0.05, 0.4, 0.15) to the zone-boundary point k = (0.5, 0.5, 0.5). The least direct gap lies at a point near k = (0.3, 0.47, 0.24). Here k is in the reciprocal axes of the conventional cell.", "In our tests on crystals of molecules, so narrow a gap in r²SCAN+rVV10 was typically 25 to 40% narrower than HSE06's, which may itself be too narrow."]}, "run_times": {"relaxation_and_ground_state": ["The learned potential PET-MAD, first guess at the structure, which DFT may not use (60 atoms): 63 s on 4 vCPUs (AMD EPYC).", "r²SCAN+rVV10 single point, 2 runs (60 atoms, 18 k-points, spin-polarised): 13 s each on 16 vCPUs (AMD EPYC).", "r²SCAN+rVV10 relaxation, 4 runs (60 atoms): from 8 s (18 k-points, 2 steps) to 32 s (60 k-points, 2 steps) on 16 vCPUs, summing to 1.7 min.", "r²SCAN+rVV10 single point with band energies, 3 runs (60 atoms, 18 k-points): from 15 s (bands at 45 k-points) to 30 s (bands at 95 k-points) on 16 vCPUs (AMD EPYC), summing to 64 s.", "Together these used 55 vCPU-minutes."]}}